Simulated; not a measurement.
{"formula": "Na3MoO3F3", "space_group": "R3", "property": "elastic stiffness", "method": {"name": "r²SCAN, from the stresses under strains of about 1% with the atoms relaxed, at 0 K", "program": "dft", "known_error": "In our tests of r²SCAN on semiconductors and insulators without moments, the bulk modulus was typically 6% from the measured one (167 crystals), and the shear modulus 4%, mostly too high (57)."}, "notes": ["The constants are the independent ones, in Voigt's notation, with x along a and y in the plane of a and b.", "The first three moduli are a polycrystal's, as Hill's means of Reuss's and Voigt's bounds, and they give the sound speeds and the Debye temperature. The hydrostatic bulk modulus is a single crystal's, in the limit of zero pressure. The minimum conductivity is Cahill's estimate of what vibrations alone would carry in the same solid fully disordered, at high temperature, and isn't the crystal's.", "An elastically stable crystal can still have unstable vibrations.", "The remaining notes are on the crystal's structure and ground state.", "In a wide-gap oxide of Ti, V, Nb, Ta, Mo or W, the gap in r²SCAN is typically 0 to 15% below the measured edge of absorption, by our tests."], "values": {"bulk_modulus_GPa": 51.2, "shear_modulus_GPa": 26.5, "young_modulus_GPa": 67.7, "poisson_ratio": 0.28, "elastically_stable": true, "elastic_constants_GPa": {"C11": 93.9, "C12": 39.3, "C13": 32.4, "C33": 71.3, "C44": 28.1, "C14": 2.3, "C15": -5.3}, "density_g_per_cm3": 3.42, "hydrostatic_bulk_modulus_GPa": 50.6, "bulk_modulus_bounds_GPa": [50.6, 51.9], "shear_modulus_bounds_GPa": [25.9, 27.0], "universal_anisotropy_index": 0.25, "bulk_over_shear_modulus": 1.94, "young_moduli_along_x_y_z_GPa": [69.5, 69.5, 55.5], "linear_compressibilities_along_x_y_z_per_TPa": [5.26, 5.26, 9.25], "longitudinal_sound_speed_km_per_s": 5.03, "transverse_sound_speed_km_per_s": 2.78, "mean_sound_speed_km_per_s": 3.1, "debye_temperature_K": 391, "minimum_lattice_thermal_conductivity_W_per_m_K": 1.1}, "structure": {"cell": {"a": 5.591, "c": 14.544}, "sites": [["Na", "3a", 0, 0, 0], ["Na", "3a", 0, 0, 0.2187], ["Na", "3a", 0, 0, 0.502], ["Mo", "3a", 0, 0, 0.7279], ["O", "9b", 0.029, 0.4064, 0.4448], ["F", "9b", 0.0796, 0.6916, 0.291]], "relaxed_in": "r²SCAN", "starting_structure": "a measured one from the Crystallography Open Database"}, "ground_state": {"method": "r²SCAN", "program": "dft", "energy_above_hull_meV_per_atom": 0, "magnetic_order": "none"}, "run_times": {"this_property": ["r²SCAN relaxation in a fixed cell for the elastic constants, 5 runs (10 atoms, 162 k-points): from 12 s (2 steps) to 26 s (5 steps) on 16 vCPUs (AMD EPYC), summing to 1.7 min."]}}